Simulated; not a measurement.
{"formula": "HoPdZn", "space_group": "P-62m", "property": "electric field gradients and quadrupole couplings", "method": {"name": "r²SCAN", "program": "our DFT code", "known_error": "In our tests on 74 crystals, 83 quadrupole couplings of various elements lay typically 10% from the measured ones, and within 25% four times in five, though small ones can be far off."}, "notes": ["The gradients are for atoms at rest. Vzz is the tensor's principal value of largest size. A coupling is the size of eQVzz/h, for the isotope's tabulated quadrupole moment Q (Stone, IAEA, INDC(NDS)-0833, 2021). A site's number counts its element's sites in the structure's order.", "In our tests on five metals of lanthanides with 4f in the core, each relaxed in both codes, our DFT code's and VASP's gradients at atoms other than the lanthanide and Pt differed by up to a quarter, and small ones and their asymmetries by more.", "Any hyperfine field from the 4f moments of Ho is left out.", "The remaining notes are on the crystal's structure and ground state.", "A real form can lie above another if it is made at high pressure or temperature. DFT can also misrank two forms, as r²SCAN puts rutile above anatase, and hcp Co above bcc.", "Ho is calculated as trivalent, with its 4f electrons held in the core, so their moment and levels are left out. Its PAW file is pslibrary's, regenerated with an added f projector that was set by agreement with VASP."], "caution": "Some of these results are doubtful; see the notes after them.", "values": {"sites": {"Ho": {"Vzz_1e21_V_per_m2": null}, "Pd1": {"Vzz_1e21_V_per_m2": null}, "Pd2": {"Vzz_1e21_V_per_m2": 11.7, "asymmetry": 0.0, "isotope": "105Pd", "quadrupole_coupling_size_MHz": 186, "highest_NQR_line_MHz": 55.9}, "Zn": {"Vzz_1e21_V_per_m2": 1.09, "asymmetry": 0.92, "Vzz_axis": "at right angles to c", "isotope": "67Zn", "quadrupole_coupling_size_MHz": 3.2, "highest_NQR_line_MHz": 0.858}}}, "structure": {"cell": {"a": 7.216, "c": 3.809}, "sites": [["Ho", "3f", 0.4049, 0, 0], ["Pd", "1a", 0, 0, 0], ["Pd", "2d", "1/3", "2/3", 0.5], ["Zn", "3g", 0.7491, 0, 0.5]], "relaxed_in": "r²SCAN", "starting_structure": "a calculated one from the Materials Project"}, "ground_state": {"method": "r²SCAN", "program": "our DFT code", "energy_above_hull_meV_per_atom": 13, "magnetic_order_without_4f_moments": "none"}, "notes_on_the_results": {"notes": ["In 10²¹ V/m², Vzz comes out as −1.59 (asymmetry 0.87) at Ho. That isn't given as a value, since the 4f electrons are frozen as a round shell, which leaves out their own gradient.", "In 10²¹ V/m², Vzz comes out as +0.22 (asymmetry 0.00) at Pd1. That isn't given as a value, since it changes much with the k-points.", "The gradient at Pd2 is what is left of large parts that cancel. In our repeats of gradients over 0.3 × 10²¹ V/m² that passed our other checks, our DFT code's and VASP's sizes differed by over a quarter at 3 of 36 sites of Pd and 12 of 55 of Pt.", "At Pd2, a coarser mesh of k-points may change the gradient by up to a quarter, or by 0.04 × 10²¹ V/m² where it is small.", "Where the asymmetry is near 1, Vzz's sign and axis say little.", "The remaining notes are on the crystal's structure and ground state.", "The crystal lies 13 meV per atom above another structure of this formula, one built by analogy with a form of YPdZn, in space group Pnma."]}, "run_times": {"this_property": ["Our DFT code, r²SCAN single point with electric field gradients (9 atoms, 3,168 k-points): 29 s on 16 vCPUs (AMD EPYC).", "Our DFT code, r²SCAN single point with electric field gradients (9 atoms, 1,377 k-points): 48 s on 4 vCPUs (AMD EPYC).", "Together these used 11 vCPU-minutes."]}}